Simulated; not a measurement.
{"material": "amorphous SiO₂/largely crystalline HfO₂ with an oxide layer of 75% Gd and 25% Lu", "family": "dipole layers between amorphous silica and largely crystalline hafnia", "design": {"dopant": "Gd", "codopant": "Lu", "share": 25}, "added_cations_1e14_per_cm2": {"Gd": 5.44, "Lu": 1.81}, "method": "Learned potentials made this structure. NEP89 quenched the two films, and PET-MAD relaxed them, and then, with every mass set to 25 u, melted the middle of the stack at 5000 K, held it at 3200 K for 4.5 ps, cooled it to 1400 K in 9 ps and then to 100 K, and relaxed it. r²SCAN in VASP at 420 eV (PAW, Γ point, dipole correction) then relaxed it for up to 12 steps, towards 0.12 eV/Å. Atoms tagged 0 stayed where the potentials put them, and those tagged 2 moved as one body. A threshold shift is the vacuum step of a blank, which is the same stack with a layer of HfO₂, less this stack's. The learned potential is poor for open 4f shells, so it melted Y in place of Gd, and only the DFT relaxation tells the two apart. There Gd is trivalent, with its 4f electrons held in the core, so their levels are left out of the gap. Our DFT code has no PAW file of Eu, Gd or Yb with 4f in the core, so VASP calculated these cells. The undoped ones are our DFT code's.", "check_against_measurements": "This method missed its check: for six elements, differences between mean shifts were 0.32 V off, where 0.25 was allowed and predicting no change gives 0.44. That supports a large change's direction, and not its size. The other quantities are unchecked. Measured with Gd alone, in other stacks: about −0.35 V from a cap of unknown dose, though +0.11 V without the gate's silicon overlayer (Caraveo-Frescas et al., Applied Physics Letters, 2012). No measured shift was compared for Lu.", "limits": "There is no silicon channel, gate metal or fixed charge, and the layer was put at the interface by hand. The potentials have no explicit long-range electrostatics. PET-MAD's energies favour large dipoles more than r²SCAN's do, so it probably exaggerates differences between layers. The slab's free faces can set its gap. The melt's height is fixed by an assumed volume for each oxide, which the added thickness mostly repeats.", "note": "This is one small glass. Its step scatters from glass to glass by 0.6 to 1.2 V, depending on the layer, so only the mean of many is a prediction. A state's shares are of its weight inside VASP's PAW spheres, and another division would give other shares.", "zero_of_the_shifts": "The blank only adds HfO₂ to HfO₂, which should shift nothing, yet its vacuum step lies 0.26 ± 0.05 V from that of the stack with no layer, for an unknown cause. So the zero of these shifts is unsure by about that much, and those from the blank were mostly more negative than the measured ones.", "threshold_shift_of_all_cells_V": {"mean": -0.464, "standard_error": 0.085, "cells": 128, "mean_from_the_stack_with_no_layer": -0.2}, "r2SCAN": {"vacuum_step_hafnia_less_silica_eV": -0.611, "slab_gap_eV": 3.841, "highest_filled_state_shares": {"O": 0.92, "Si": 0.0, "Hf": 0.07, "Gd": 0.01, "Lu": 0.0}, "lowest_empty_state_shares": {"O": 0.23, "Si": 0.02, "Hf": 0.27, "Gd": 0.44, "Lu": 0.05}, "threshold_shift_V": -0.889, "largest_force_left_eV_per_angstrom": 0.095, "dopants": {"Gd": {"effective_coordination_number": 5.12, "oxygen_bond_angstrom": 2.296, "share_of_its_oxygens_on_Si": 0.48, "share_of_its_oxygens_on_Hf": 0.6}, "Lu": {"effective_coordination_number": 3.82, "oxygen_bond_angstrom": 2.1, "share_of_its_oxygens_on_Si": 0.5, "share_of_its_oxygens_on_Hf": 0.38}}, "Si_O_Si_bridges": 39, "oxygens_on_one_Si": 18, "O_O_bonds": 0}, "structure_from_the_learned_potentials": {"cell_angstrom": [10.5, 10.5, 29.0], "elements": "O Si O O O O Si O O O Si O O O Si O O Si O Si O Si O O O Si O Si Si O Si Si O O O O Si O O O O O Si O O O O O Si Si Si Si O O O O O O O O Si O O Si Si Si O O Si O Si O O Hf O Hf Hf Hf Hf O Hf O Hf Hf O O Hf O Hf O Hf O Hf O O Hf O O O Hf O Hf O O O O O O O O O O Hf O O O O O O O O O O O Hf Hf Hf O Hf O O Hf O O O O Hf O Hf O Hf O O O Gd Lu O O Gd O O Gd O O Lu O Gd O Gd O O Gd O O", "tags": "01010000100110100100010101110100001000111101111011010101101111101001001111221122122112121211222211111221222112212122211112221221111212111222212111111111111111111111", "positions_angstrom": [[2.121, 7.28, 5.06], [6.748, 9.118, 9.705], [10.264, 1.556, 7.795], [8.1, 10.32, 12.343], [2.691, 8.242, 7.549], [8.355, 8.876, 6.614], [4.831, 10.38, 5.944], [0.05, 10.174, 5.834], [1.227, 5.318, 14.553], [6.27, 8.581, 8.182], [0.687, 0.964, 6.571], [8.98, 2.466, 13.719], [1.254, 2.429, 9.793], [10.127, 7.461, 5.431], [2.111, 6.884, 11.049], [0.096, 8.623, 7.847], [5.405, 4.219, 6.21], [5.639, 4.787, 9.827], [1.073, 3.748, 7.4], [0.381, 2.865, 8.554], [3.674, 9.359, 5.365], [1.615, 9.541, 12.511], [3.021, 3.514, 5.537], [8.32, 8.929, 9.781], [0.8, 4.905, 5.076], [3.155, 4.106, 11.465], [9.021, 3.781, 11.454], [7.007, 8.72, 19.2], [0.868, 6.426, 5.644], [4.283, 3.943, 10.309], [1.425, 3.586, 5.824], [3.498, 0.993, 8.166], [4.831, 1.484, 5.469], [4.603, 10.494, 7.536], [5.604, 0.442, 13.061], [6.742, 6.724, 6.452], [9.913, 8.779, 6.384], [4.023, 2.496, 7.768], [3.296, 0.859, 9.762], [1.993, 5.255, 11.191], [9.043, 5.26, 15.196], [9.603, 3.732, 8.98], [6.857, 8.356, 6.696], [5.837, 5.782, 11.077], [3.65, 7.238, 11.095], [0.644, 2.373, 15.666], [7.046, 4.01, 9.669], [1.055, 6.288, 7.262], [5.183, 7.14, 11.667], [8.61, 4.435, 10.02], [1.317, 7.613, 8.152], [0.021, 5.824, 15.604], [0.813, 2.128, 5.421], [0.137, 7.47, 15.684], [2.126, 0.716, 7.314], [6.922, 2.194, 11.976], [2.554, 2.568, 11.815], [6.137, 9.443, 5.7], [7.089, 4.325, 13.27], [1.267, 7.276, 9.714], [6.768, 0.53, 11.864], [1.269, 0.159, 11.307], [5.99, 8.29, 10.909], [5.452, 5.758, 6.823], [8.097, 3.207, 12.624], [3.242, 7.932, 6.032], [4.287, 6.706, 6.216], [6.376, 0.142, 10.308], [4.372, 2.923, 6.225], [5.309, 5.519, 8.43], [2.091, 1.407, 10.701], [8.838, 6.0, 10.08], [4.34, 1.825, 20.056], [6.99, 9.747, 16.498], [2.699, 3.27, 21.919], [4.45, 4.684, 22.405], [4.942, 5.903, 19.042], [9.482, 2.975, 19.784], [4.449, 9.931, 22.418], [6.204, 5.796, 22.125], [6.372, 2.681, 19.97], [9.698, 3.266, 21.923], [0.949, 4.681, 22.405], [1.664, 8.518, 16.602], [4.754, 4.398, 20.288], [2.699, 0.544, 22.122], [2.624, 8.691, 19.836], [4.448, 8.557, 23.89], [4.135, 10.274, 14.339], [7.945, 3.308, 23.878], [2.74, 3.03, 19.792], [0.972, 2.086, 19.477], [9.7, 2.015, 23.507], [2.698, 8.518, 21.935], [4.446, 3.312, 23.876], [0.95, 9.929, 22.418], [8.084, 8.583, 17.931], [3.241, 6.8, 19.482], [0.94, 7.722, 18.626], [0.88, 1.566, 17.432], [8.812, 7.581, 12.87], [7.951, 4.682, 22.408], [0.949, 6.116, 23.936], [8.064, 1.652, 20.02], [4.45, 0.873, 23.935], [6.196, 3.271, 21.921], [6.197, 8.519, 21.935], [1.052, 4.616, 20.1], [7.858, 4.205, 20.064], [0.95, 0.872, 23.937], [0.952, 3.31, 23.876], [9.558, 2.522, 17.811], [2.7, 7.263, 23.514], [3.483, 1.616, 14.408], [7.955, 6.115, 23.939], [9.699, 0.538, 22.127], [6.201, 0.544, 22.125], [0.317, 5.18, 17.09], [1.07, 9.845, 20.326], [3.008, 8.674, 15.133], [5.568, 5.108, 17.362], [9.701, 5.794, 22.121], [9.697, 8.515, 21.934], [4.449, 6.117, 23.934], [4.724, 3.412, 16.853], [7.948, 9.929, 22.42], [6.2, 2.019, 23.506], [2.98, 9.513, 17.971], [1.618, 5.769, 18.445], [2.995, 1.877, 17.705], [6.201, 2.967, 15.537], [2.7, 2.02, 23.504], [4.217, 9.8, 20.213], [2.698, 5.796, 22.12], [0.41, 10.148, 17.313], [2.61, 6.698, 16.789], [4.396, 0.436, 18.462], [7.95, 0.87, 23.94], [9.701, 7.262, 23.514], [0.95, 8.557, 23.89], [6.201, 7.265, 23.516], [3.151, 4.372, 18.305], [7.945, 8.556, 23.892], [8.252, 0.509, 15.756], [3.276, 6.288, 14.742], [9.472, 7.726, 10.899], [6.115, 9.869, 18.456], [5.113, 10.428, 16.158], [9.042, 9.554, 14.045], [6.22, 7.342, 19.39], [5.8, 2.141, 18.092], [7.499, 6.441, 14.028], [7.318, 8.399, 15.132], [3.188, 9.65, 12.667], [1.975, 3.197, 14.323], [0.655, 9.838, 13.733], [8.558, 2.802, 15.766], [1.262, 7.918, 12.026], [5.302, 2.86, 13.607], [3.588, 4.159, 15.391], [5.227, 7.049, 13.289], [9.881, 9.176, 19.226], [3.726, 4.44, 12.93], [7.95, 9.395, 20.303]]}, "structure_after_r2SCAN": {"cell_angstrom": [10.5, 10.5, 29.0], "elements": "O Si O O O O Si O O O Si O O O Si O O Si O Si O Si O O O Si O Si Si O Si Si O O O O Si O O O O O Si O O O O O Si Si Si Si O O O O O O O O Si O O Si Si Si O O Si O Si O O Hf O Hf Hf Hf Hf O Hf O Hf Hf O O Hf O Hf O Hf O Hf O O Hf O O O Hf O Hf O O O O O O O O O O Hf O O O O O O O O O O O Hf Hf Hf O Hf O O Hf O O O O Hf O Hf O Hf O O O Gd Lu O O Gd O O Gd O O Lu O Gd O Gd O O Gd O O", "tags": "01010000100110100100010101110100001000111101111011010101101111101001001111221122122112121211222211111221222112212122211112221221111212111222212111111111111111111111", "positions_angstrom": [[2.121, 7.28, 5.06], [6.83, 9.098, 9.676], [10.264, 1.556, 7.795], [8.385, 10.241, 12.201], [2.691, 8.242, 7.549], [8.355, 8.876, 6.614], [4.831, 10.38, 5.944], [0.05, 10.174, 5.834], [1.576, 5.094, 14.608], [6.27, 8.581, 8.182], [0.687, 0.964, 6.571], [9.253, 2.36, 13.691], [1.236, 2.384, 9.803], [10.127, 7.461, 5.431], [2.238, 6.878, 11.046], [0.096, 8.623, 7.847], [5.405, 4.219, 6.21], [5.704, 4.78, 9.815], [1.073, 3.748, 7.4], [0.381, 2.865, 8.554], [3.674, 9.359, 5.365], [1.843, 9.506, 12.555], [3.021, 3.514, 5.537], [8.396, 8.86, 9.676], [0.8, 4.905, 5.076], [3.281, 4.089, 11.494], [9.149, 3.783, 11.443], [7.404, 8.525, 19.194], [0.868, 6.426, 5.644], [4.372, 3.914, 10.303], [1.425, 3.586, 5.824], [3.498, 0.993, 8.166], [4.831, 1.484, 5.469], [4.603, 10.494, 7.536], [5.907, 0.291, 13.066], [6.742, 6.724, 6.452], [9.913, 8.779, 6.384], [4.023, 2.496, 7.768], [3.314, 0.858, 9.758], [2.135, 5.252, 11.226], [9.407, 5.138, 15.238], [9.631, 3.765, 8.96], [6.857, 8.356, 6.696], [5.933, 5.757, 11.072], [3.783, 7.217, 11.069], [0.994, 2.182, 15.711], [7.124, 4.028, 9.658], [1.055, 6.288, 7.262], [5.314, 7.127, 11.669], [8.677, 4.46, 10.038], [1.317, 7.613, 8.152], [0.403, 5.64, 15.671], [0.813, 2.128, 5.421], [0.569, 7.271, 15.759], [2.126, 0.716, 7.314], [7.16, 2.116, 11.991], [2.63, 2.568, 11.819], [6.137, 9.443, 5.7], [7.328, 4.23, 13.341], [1.355, 7.244, 9.711], [7.012, 0.459, 11.832], [1.404, 0.148, 11.401], [6.12, 8.275, 10.908], [5.452, 5.758, 6.823], [8.325, 3.131, 12.647], [3.242, 7.932, 6.032], [4.287, 6.706, 6.216], [6.526, 0.123, 10.293], [4.372, 2.923, 6.225], [5.309, 5.519, 8.43], [2.129, 1.414, 10.721], [8.92, 6.026, 10.126], [4.737, 1.588, 20.092], [7.328, 9.64, 16.543], [3.155, 2.981, 21.95], [4.905, 4.395, 22.436], [5.379, 5.649, 19.062], [9.865, 2.66, 19.846], [4.905, 9.642, 22.449], [6.659, 5.507, 22.155], [6.758, 2.423, 20.011], [10.154, 2.977, 21.954], [1.405, 4.393, 22.436], [2.076, 8.312, 16.67], [5.221, 4.149, 20.316], [3.155, 0.255, 22.153], [3.075, 8.42, 19.885], [4.904, 8.268, 23.921], [4.457, 10.084, 14.34], [8.401, 3.02, 23.908], [3.132, 2.794, 19.827], [1.365, 1.843, 19.522], [10.156, 1.726, 23.537], [3.154, 8.229, 21.966], [4.902, 3.023, 23.906], [1.406, 9.641, 22.449], [8.46, 8.448, 17.904], [3.69, 6.538, 19.51], [1.388, 7.473, 18.689], [1.252, 1.364, 17.472], [9.057, 7.564, 12.864], [8.407, 4.393, 22.439], [1.405, 5.827, 23.966], [8.444, 1.366, 20.04], [4.906, 0.584, 23.966], [6.652, 2.983, 21.952], [6.653, 8.23, 21.966], [1.582, 4.377, 20.141], [8.286, 3.913, 20.108], [1.406, 0.583, 23.967], [1.408, 3.022, 23.906], [9.948, 2.283, 17.867], [3.155, 6.974, 23.545], [3.742, 1.392, 14.405], [8.411, 5.827, 23.969], [10.155, 0.25, 22.158], [6.657, 0.255, 22.155], [0.723, 4.978, 17.148], [1.538, 9.578, 20.379], [3.34, 8.517, 15.152], [5.966, 4.881, 17.363], [10.156, 5.505, 22.151], [10.153, 8.226, 21.964], [4.905, 5.828, 23.965], [5.09, 3.191, 16.899], [8.404, 9.64, 22.451], [6.656, 1.731, 23.536], [3.398, 9.259, 18.027], [2.073, 5.54, 18.475], [3.355, 1.649, 17.761], [6.533, 2.736, 15.56], [3.156, 1.732, 23.535], [4.645, 9.55, 20.25], [3.154, 5.507, 22.15], [0.84, 9.941, 17.357], [3.037, 6.492, 16.835], [4.761, 0.205, 18.516], [8.406, 0.582, 23.971], [10.157, 6.973, 23.545], [1.405, 8.268, 23.921], [6.657, 6.976, 23.546], [3.599, 4.135, 18.332], [8.4, 8.267, 23.922], [8.578, 0.406, 15.795], [3.634, 6.099, 14.747], [9.574, 7.771, 10.874], [6.508, 9.715, 18.504], [5.441, 10.252, 16.167], [9.29, 9.584, 14.02], [6.606, 7.144, 19.332], [6.17, 1.939, 18.121], [7.842, 6.362, 14.08], [7.607, 8.331, 15.145], [3.423, 9.576, 12.67], [2.29, 3.0, 14.367], [0.943, 9.77, 13.829], [8.915, 2.68, 15.815], [1.423, 7.936, 12.007], [5.539, 2.741, 13.66], [3.987, 3.883, 15.373], [5.407, 7.041, 13.286], [10.309, 8.95, 19.276], [3.922, 4.368, 12.938], [8.353, 9.126, 20.336]]}, "run_times": ["melt and quench of 2 cells with the learned potential PET-MAD, 64 runs (164 atoms): 1,991 to 5,593 s each on 4 vCPUs (AMD EPYC, Intel Xeon).", "r²SCAN relaxation in VASP, 128 runs (164 atoms): 2,190 to 6,919 s each on 16 vCPUs (AMD EPYC, Intel Xeon).", "a step, with no result as it stopped with an error, 8 runs: 3,705 to 4,633 s each on 16 vCPUs (AMD EPYC, Intel Xeon)."]}